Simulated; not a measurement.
{"formula": "Ni2CoSb", "space_group": "P4/mmm", "property": "relaxed structure and formation energy", "method": {"name": "r²SCAN", "program": "dft", "known_error": "On magnetic metals in our tests, it missed measured formation enthalpies by 0.08 eV per atom and volumes by 2% on average. Its competing phases and elements may have used any of our builds. Put on one zero, their energies agreed within 0.13 meV per atom in nine of ten, but about one magnetic run in fifty ended in another state."}, "notes": ["A learned potential took the relaxation's first steps, and DFT finished it. No distortion of lower symmetry was looked for, except any that an order of spins or orbitals brings, so the crystal may be unstable against one.", "The values with spin–orbit coupling rest on a further run, with no atom moved and the spins started along c. All the others leave it out.", "The hull is built from a list of measured and predicted phases of these elements, in the same method. Most of those were relaxed by a learned potential and then loosely by DFT, which in a few left the potential's cell as it was.", "In our tests the cohesive energies of 22 transition metals missed by 0.4 eV per atom on average, and a compound carries its elements' errors in proportion.", "The states at the Fermi level are averaged over about 0.1 eV.", "Our list of phases has no other structure of this formula, so none was compared.", "r²SCAN puts the magnetic metals Cr, Fe and Co too low in energy beside many of their compounds, so one that has been made can seem unstable, most of all where that element is among its competing phases. In our tests, the formation energies of CoSb, Co₂P, Zr₂Co, HfCo₂, FeGe, FeSi and Cr₃Si lay about 0.1 to 0.2 eV per atom above measured ones, but those of Pt's alloys with Cr or Fe (CrPt₃, FePt, FePt₃ and Fe₃Pt) lay about as far below.", "r²SCAN can give a metal moments that are too large, or that the real one lacks, and can choose the wrong order."], "structure": {"cell": {"a": 3.673, "c": 3.768}, "sites": [["Ni", "2e", 0, 0.5, 0.5], ["Co", "1a", 0, 0, 0], ["Sb", "1c", 0.5, 0.5, 0]], "relaxed_in": "r²SCAN", "before_relaxation": {"source": "a calculated one from the Alexandria database", "space_group": "P4/mmm", "cell": {"a": 3.687, "c": 3.778}, "sites": [["Ni", "2e", 0, 0.5, 0.5], ["Co", "1a", 0, 0, 0], ["Sb", "1c", 0.5, 0.5, 0]]}}, "values": {"formation_energy_eV_per_atom": 0.009, "energy_above_hull_meV_per_atom": 148, "cohesive_energy_eV_per_atom": 4.14, "band_gap_eV": 0.0, "states_at_fermi_level_per_eV_per_atom": 0.31, "unenhanced_sommerfeld_coefficient_mJ_per_K2_per_mol_of_atoms": 0.73, "density_g_per_cm3": 9.74, "volume_Å3_per_atom": 12.71, "magnetic_order": "ferromagnetic", "kind_of_order_is_decided_in_this_method": true, "net_moment_μB_per_formula_unit": 1.95, "formation_energy_with_spin_orbit_eV_per_atom": 0.013, "band_gap_with_spin_orbit_eV": 0.0, "states_at_fermi_level_with_spin_orbit_per_eV_per_atom": 0.33, "dimensions_of_bonding": 3, "is_polar": false, "nearest_neighbours_Å": {"Co–Sb": 2.6, "Ni–Ni": 2.6}, "neighbours": {"Ni": "4 Ni at 2.60 Å, 4 Co at 2.63 Å and 4 Sb at 2.63 Å [cuboctahedron]", "Co": "4 Sb at 2.60 Å and 8 Ni at 2.63 Å [cuboctahedron]", "Sb": "4 Co at 2.60 Å and 8 Ni at 2.63 Å [cuboctahedron]"}, "shortest_distances_of_other_pairs_Å": {"Co–Co": 3.67, "Sb–Sb": 3.67}, "lowest_mixture_of_other_formulas": [{"formula": "CoNi", "space_group": "Pmma", "share_of_atoms": 0.5, "formation_energy_eV_per_atom": -0.024, "structure_is_from": "our own calculations"}, {"formula": "NiSb", "space_group": "P6_3/mmc", "share_of_atoms": 0.5, "formation_energy_eV_per_atom": -0.255, "structure_is_from": "the Materials Project"}], "energy_above_that_mixture_meV_per_atom": 148}, "notes_on_the_results": {"notes": ["The formation energy is relative to ferromagnetic fcc Ni, ferromagnetic fcc Co (lower in r²SCAN than its usual form) and rhombohedral Sb."]}, "run_times": {"relaxation_and_ground_state": ["The learned potential PET-OMat, first guess at the structure, which DFT may not use (4 atoms): 7 s on 4 vCPUs (AMD EPYC).", "r²SCAN single point, 12 runs: from 4 s (4 atoms, 588 k-points, light settings) to 22 s (8 atoms, 294 k-points, spin-polarised, light settings) on 4 vCPUs (AMD EPYC), summing to 2.2 min.", "r²SCAN single point, 2 runs (spin-polarised): 13 s (16 atoms, 160 k-points, light settings) and 15 s (8 atoms, 1,944 k-points) on 16 vCPUs (AMD EPYC).", "r²SCAN relaxation (4 atoms, 686 k-points, spin-polarised, 7 steps): 19 s on 4 vCPUs (AMD EPYC).", "r²SCAN relaxation, 3 runs (spin-polarised, 5 steps): from 14 s (8 atoms, 7×7×7 k-mesh) to 19 s (4 atoms, 3,888 k-points) on 16 vCPUs (AMD EPYC), summing to 48 s.", "r²SCAN single point with band energies (4 atoms, 3,888 k-points, bands at 370 k-points, spin-polarised): 19 s on 16 vCPUs (AMD EPYC).", "r²SCAN single point with density of states (4 atoms, 2,662 k-points, spin-polarised): 24 s on 4 vCPUs (AMD EPYC).", "r²SCAN+SOC single point with density of states (4 atoms, 2,662 k-points): 23 s on 16 vCPUs (AMD EPYC).", "Together these used 44 vCPU-minutes."]}}